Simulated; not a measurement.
{"formula": "LaScGa6", "space_group": "P4/mmm", "property": "optical response and colour of a metal", "method": {"name": "r²SCAN", "program": "dft", "known_error": "In our tests on 21 metals, its reflectance near 633 nm missed the measured one by 4 percentage points in the median, but by 19 to 28 in copper, TiN and AuAl₂, and in an earlier test by 38 in VN."}, "notes": ["The spectrum is that of independent particles, without local fields or spin–orbit coupling. The free electrons' damping isn't calculated, but taken as 0.1 eV. The transitions between bands are smeared by 0.1 eV, and their lifetimes, which would smooth peaks and dips, are left out.", "A reflectance is a flat surface's at normal incidence, and the colour is that of its mirror reflection in daylight. They and ε are means over polarisations. The film is free-standing and has that mean ε, and the sunlight is AM1.5G. The sphere is far smaller than the wavelength, and a value for a range is a mean over photon energy.", "r²SCAN misplaces the f levels of La, so the transitions from or to them are unreliable.", "The lowest plasmon is taken as the first energy at which ε₁ rises through zero with an ε₂ under 2, or under 5 if that zero is sharp. The strongest peak of energy loss can lie far higher. Over 8 eV ε₁ often grazes zero, so the plasmon can be many eV wide, and another zero could have counted. Its energy hasn't been tested against measurement."], "structure": {"cell": {"a": 4.288, "c": 8.487}, "sites": [["La", "1a", 0, 0, 0], ["Sc", "1b", 0, 0, 0.5], ["Ga", "1c", 0.5, 0.5, 0], ["Ga", "1d", 0.5, 0.5, 0.5], ["Ga", "4i", 0, 0.5, 0.2692]], "relaxed_in": "r²SCAN", "starting_structure": "a guess, made by putting other elements into a known structure and scaling its cell"}, "values": {"unscreened_plasma_energy_of_free_electrons_eV": 5.95, "polarisation_of_plasmon_and_onset": "none, as they are those of the mean ε", "lowest_plasmon_eV": 13.91, "interband_onset_eV": null, "reflectance_percent": {"450 nm": 70, "550 nm": 72, "633 nm": 71, "650 nm": 71}, "permittivity_at_633_nm": {"ε1": -17, "ε2": 33}, "interband_ε2": {"0.5 eV": 86, "0.75 eV": 41, "1 eV": 34, "1.25 eV": 41, "1.5 eV": 43, "2 eV": 31, "3 eV": 12, "5 eV": 8.2}, "plasmonic_quality_−ε1/ε2_at_633_nm": 0.51, "colour_CIELAB": {"L*": 88, "a*": -1, "b*": 2, "C*": 2}, "sunlight_absorbed_by_an_opaque_piece_percent": 28, "daylight_through_a_10_nm_film_percent": 14, "width_of_hyperbolic_range_eV": 0.0, "absorption_of_a_small_sphere_in_water_um2_per_um3": {"400 to 700 nm": 11, "700 to 1350 nm": 3.4}, "mean_interband_ε2_from_800_to_2500_nm": 44}, "ground_state": {"method": "r²SCAN", "program": "dft", "energy_above_hull_meV_per_atom": 125, "magnetic_order": "none"}, "notes_on_the_results": {"notes": ["The free electrons' plasma energy is 5.95 eV (5.9 across c and 6.0 along c). With the transitions between bands, the lowest plasmon lies at 13.91 eV, where the mean ε₁ rises through zero and ε₂, with the free electrons' part, is 0.18.", "The mean ε₂ of the transitions between bands is already over 1 at 0.3 eV, the lowest energy that is looked at, so no onset is given. A clear window, in which it stays under 1 just above the plasmon, is looked for only where the plasmon lies under 5 eV.", "At 633 nm, depending on the polarisation, it reflects 71% across c and 73% along c, a contrast of 3 points by the unrounded values.", "The absorption of a small sphere of it in water has no strong, clear peak between 0.5 and 5 eV, but rises to 65 μm² per μm³ by 5 eV. The sphere's plasmon needs ε₁ near −3.5 and a small ε₂."]}, "run_times": {"this_property": ["r²SCAN single point with independent-particle optics (8 atoms, 384 k-points, 192-point k-mesh for the optics, 115 bands, k·p interpolation between the k-points): 62 s on 4 vCPUs (AMD EPYC)."]}}